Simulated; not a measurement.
{"formula": "Ca12Au6Al", "space_group": "Im-3", "property": "optical response and colour of a metal", "method": {"name": "r²SCAN", "program": "dft", "known_error": "In our tests on 21 metals, its reflectance near 633 nm missed the measured one by 4 percentage points in the median, but by 19 to 28 in copper, TiN and AuAl₂, and in an earlier test by 38 in VN."}, "notes": ["The spectrum is that of independent particles, without local fields or spin–orbit coupling. The free electrons' damping isn't calculated, but taken as 0.1 eV. The transitions between bands are smeared by 0.1 eV, and their lifetimes, which would smooth peaks and dips, are left out.", "A reflectance is a flat surface's at normal incidence, and the colour is that of its mirror reflection in daylight. They and ε are means over polarisations. The film is free-standing and has that mean ε, and the sunlight is AM1.5G. The sphere is far smaller than the wavelength, and a value for a range is a mean over photon energy.", "r²SCAN puts the filled d bands of Au too high, so any transitions from them begin too low, in a true metal by some tenths of an eV.", "The lowest plasmon is taken as the first energy at which ε₁ rises through zero with an ε₂ under 2, or under 5 if that zero is sharp. The strongest peak of energy loss can lie far higher. Over 8 eV ε₁ often grazes zero, so the plasmon can be many eV wide, and another zero could have counted. Its energy hasn't been tested against measurement."], "structure": {"cell": {"a": 10.401}, "sites": [["Ca", "24g", 0, 0.1777, 0.2965], ["Au", "12e", 0.1339, 0, 0.5], ["Al", "2a", 0, 0, 0]], "relaxed_in": "r²SCAN", "starting_structure": "a guess, made by putting other elements into a known structure and scaling its cell"}, "values": {"unscreened_plasma_energy_of_free_electrons_eV": 2.24, "lowest_plasmon_eV": 9.28, "interband_onset_eV": null, "reflectance_percent": {"450 nm": 49, "550 nm": 61, "633 nm": 60, "650 nm": 61}, "permittivity_at_633_nm": {"ε1": -6.9, "ε2": 10}, "interband_ε2": {"0.5 eV": 75, "0.75 eV": 53, "1 eV": 39, "1.25 eV": 17, "1.5 eV": 15, "2 eV": 10, "3 eV": 5.2, "5 eV": 3.4}, "plasmonic_quality_−ε1/ε2_at_633_nm": 0.67, "colour_CIELAB": {"L*": 82, "a*": -5, "b*": 12, "C*": 13}, "sunlight_absorbed_by_an_opaque_piece_percent": 37, "daylight_through_a_10_nm_film_percent": 44, "absorption_of_a_small_sphere_in_water_um2_per_um3": {"400 to 700 nm": 39, "700 to 1350 nm": 6.9}, "mean_interband_ε2_from_800_to_2500_nm": 37}, "ground_state": {"method": "r²SCAN", "program": "dft", "energy_above_hull_meV_per_atom": 84, "magnetic_order": "none"}, "notes_on_the_results": {"notes": ["The mean ε₁ first rises through zero at 4.24 eV, but with an ε₂ of 2.6 that is too damped to count as a plasmon. With such a loss a zero counts only if its width is under a fifth of its energy, and this one's width is 1.35 eV. The lowest zero that is sharp, or has little loss, is the plasmon at 9.28 eV.", "Up to 8 eV, the mean ε₂ of the transitions between bands has a local peak of 4.1 at 6.2 eV. It is already over 1 at 0.3 eV, the lowest energy that is looked at, so no onset is given. A clear window, in which it stays under 1 just above the plasmon, is looked for only where the plasmon lies under 5 eV.", "Between 0.5 and 5 eV, a small sphere of it in water absorbs with its most prominent peak at 3.68 eV, where its cross-section for each volume is 94 μm² per μm³ and ε is −1.9 + 3.4i. The sphere's plasmon needs ε₁ near −3.5 and a small ε₂."]}, "run_times": {"this_property": ["r²SCAN single point with independent-particle optics (19 atoms, 5×5×5 k-mesh, 331 bands, k·p interpolation between the k-points): 5.6 min on 4 vCPUs (Intel Xeon)."]}}